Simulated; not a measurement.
{"formula": "Nb5Te4", "space_group": "I4/m", "property": "core-level shift in X-ray photoemission", "of": {"line": "Nb 3d", "reference": "niobium, in space group 229"}, "method": {"name": "r²SCAN without spin–orbit coupling, with a core electron lifted to the Fermi level on one atom in a supercell of 27 atoms, and the valence electrons relaxed (ΔSCF). Our own script subtracts the reference crystal's result", "program": "VASP 6.6.1", "known_error": "In our tests on 43 lines of metals it missed the measured shifts by 0.3 eV on average, and Pd's and Pt's in intermetallics were about 0.6 too high."}, "notes": ["The sites of Nb are numbered as the structure lists them, and a value without a site is the mean over its atoms.", "A positive shift is a higher binding energy than the reference's. The initial-state part is from the level's depth in the ground state, and the screening part is positive where the hole is screened less well than in the reference. Satellites, vibrations and surfaces are left out.", "The level's depth is from the crystal's own cell, and the screening part from two runs of the supercell with the same settings, with the hole and without. There the hole's atom is a species of its own, and the others may have softer PAW files.", "The reference was calculated at its measured structure.", "The remaining notes are on the crystal's structure and ground state.", "A real form can lie above another if it is made at high pressure or temperature. DFT can also misrank two forms, as r²SCAN puts rutile above anatase, and hcp Co above bcc."], "values": {"binding_energy_from_the_fermi_level_eV": 203.39, "binding_energy_shift_eV": 1.09, "initial_state_part_eV": 1.25, "screening_part_eV": -0.15, "binding_energy_from_the_fermi_level_by_site_eV": {"Nb1": 203.4, "Nb2": 203.39}, "binding_energy_shift_by_site_eV": {"Nb1": 1.1, "Nb2": 1.09}, "initial_state_part_by_site_eV": {"Nb1": 0.99, "Nb2": 1.31}, "screening_part_by_site_eV": {"Nb1": 0.11, "Nb2": -0.22}, "counted_from": "the Fermi level", "reference_counted_from": "the Fermi level"}, "structure": {"cell": {"a": 10.377, "c": 3.709}, "sites": [["Nb", "2a", 0, 0, 0], ["Nb", "8h", 0.3131, 0.382, 0], ["Te", "8h", 0.0624, 0.2844, 0]], "relaxed_in": "r²SCAN", "starting_structure": "a measured one from the Crystallography Open Database"}, "ground_state": {"method": "r²SCAN", "program": "our DFT code", "energy_above_hull_meV_per_atom": 17, "magnetic_order": "none"}, "notes_on_the_results": {"notes": ["The remaining notes are on the crystal's structure and ground state.", "The crystal lies 17 meV per atom above another structure of this formula, one from the Materials Project in space group I4/m too, with much the same sites but 8% larger in volume."]}, "run_times": {"this_property": ["VASP, r²SCAN ground state with its core levels, 2 runs: 19 s (1 atom, 23×23×23 k-mesh) and 3.0 min (9 atoms, 648 k-points) on 16 vCPUs (AMD EPYC).", "VASP, r²SCAN ΔSCF core-level binding energy from a ground state and a core-hole run, 3 runs (27 atoms): from 5.7 min to 14 min (both of those: 45 k-points) on 16 vCPUs, summing to 26 min.", "Together these used 7.9 vCPU-hours.", "Its runs, timed or not, include those on its reference."]}}